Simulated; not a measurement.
{"formula": "AuSn4SeS2", "space_group": "P2/m", "property": "Mössbauer parameters", "of": {"nucleus": "197Au"}, "method": {"name": "r²SCAN", "program": "dft", "known_error": "Those of linear gold(I) were 11 to 38% too small, and those of square-planar gold(III) up to 1.9 mm/s off, most of all where the measured one is near zero."}, "notes": ["Spin–orbit coupling is left out, which can move the gradients at and beside Au and Sn. In our tests it moved some heavy elements' by next to nothing, and Bi's in Bi₂Se₃ by over half.", "The line was fitted to shifts from −1.47 to +2.45 mm/s, so one outside that range may be further off."], "values": {"sites": {"Au": {"isomer_shift_mm_per_s": null, "quadrupole_splitting_mm_per_s": -1.66, "Vzz_1e21_V_per_m2": -15.0, "asymmetry": 0.51, "Vzz_axis": "at 64° to its shortest bond (to Sn)"}}}, "structure": {"cell": {"a": 7.132, "b": 3.973, "c": 7.193, "beta": 107.82}, "sites": [["Au", "1a", 0, 0, 0], ["Sn", "2m", 0.2376, 0, 0.7483], ["Sn", "2n", 0.2377, 0.5, 0.2473], ["Se", "1e", 0.5, 0.5, 0], ["S", "1f", 0, 0.5, 0.5], ["S", "1g", 0.5, 0, 0.5]], "relaxed_in": "r²SCAN", "starting_structure": "a calculated one from the Alexandria database"}, "ground_state": {"method": "r²SCAN", "program": "dft", "energy_above_hull_meV_per_atom": 113, "magnetic_order": "none"}, "notes_on_the_results": {"notes": ["The parameters are for atoms at rest. Velocities are for the γ ray of 77.3 keV. The splitting has the sign of eQVzz, for the ground level's tabulated quadrupole moment Q of +547 mb (Stone, IAEA, INDC(NDS)-0833, 2021).", "At Au the isomer shift comes out as +5.09 mm/s.", "At Au, a coarser mesh of k-points changes the quadrupole splitting by 0.08 mm/s.", "By Löwdin's projections in the DFT code, Au's d orbitals hold 9.63 electrons, and dxy + dx²−y² − (dxz + dyz)/2 − dz² is +0.02, with z along the axis of Vzz. These counts move charge from anions to cations, so they compare only between sites with like neighbours, and to about 0.03 electron. A positive imbalance makes Vzz more positive, but uneven p orbitals, which aren't counted, often outweigh it.", "The isomer shift is against a source in Pt, from the density at the nucleus by a straight line that is fitted to the measured shifts of 12 sites. It misses those by nearly a fifth of their range, so the shift isn't given as a value."]}, "run_times": {"this_property": ["r²SCAN single point with electric field gradients (8 atoms, 2,160 k-points): 2.5 min on 16 vCPUs (Intel Xeon).", "r²SCAN single point with electric field gradients on a coarser k-mesh as a check (8 atoms, 960 k-points): 3.0 min on 4 vCPUs (Intel Xeon).", "r²SCAN single point (8 atoms, 432 k-points): 14 s on 16 vCPUs (AMD EPYC).", "Together these used 56 vCPU-minutes."]}}